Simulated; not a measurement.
{"what": "Decomposition of WOBr in the gas", "formula": "WOBr", "about": "The first step by which one uncharged molecule falls into two, in the gas, which competes with atomic layer deposition. Routes of several steps, chains of radicals, reactions between molecules and those on surfaces weren't searched, and any of them can be far faster. The molecule is a precursor, a co-reactant or a possible by-product of a cycle that deposits a conductor, and may never have been made. Formulas show which atoms are joined, and no multiple bonds.", "method": {"program": "The DFT code, in Gaussian basis sets, with all electrons and scalar relativity (X2C), but for the values that are marked as in plane waves.", "search": "The learned potential OrbMol-v2 searched each species' shapes, conformers and spins. It also ranked the breaking of every bond outside a ring, and the usual eliminations, in which an atom or group moves through a ring of up to six to another that then leaves. It sought the saddles of up to six with low products. DFT followed the loss of each ligand from a metal, and what the potential found likeliest of the rest. Retro-ene steps, those that break two bonds of a ring, and most within one alkyl group weren't searched.", "structures": "The lowest few forms of each low spin, and the saddles, were relaxed in PBE0-D3(BJ), which also gave the harmonic vibrations. That used x2c-TZVPPall on C and H, and the energies' basis on other atoms.", "energies": "Single points on those structures, each with a search for lower electronic states, in x2c-TZVPPall (quadruple zeta from K on) with added diffuse functions, and with no counterpoise correction. Open shells are unrestricted, and so is a singlet where that lowers it. Each species has the spin that is lowest in ωB97M-V, which is the main method, and a saddle has the molecule's. ωB97M(2) is a double hybrid, which can fail badly for a partly filled d shell.", "CCSD(T)": "On restricted Hartree–Fock orbitals, in x2c-TZVPPall, plus MP2's change on going to x2c-QZVPPall with added diffuse functions. Hf to Hg instead have cc-pwCVTZ-PP and cc-pwCVQZ-PP, with core potentials. The valence is correlated, with any shells just under it. It isn't extrapolated to a complete basis.", "plane_waves": "Four functionals that are used on metals' surfaces are shown for comparison, and enter no rate. They are PAW single points on the same structures and spins, with 10 Å or more between periodic images, and cutoffs centred on 510 or 570 eV. RPBE has no dispersion, and optB88-vdW is close kin to rev-vdW-DF2, so their agreement shows little.", "thermal_terms": "An ideal gas of rigid rotors with unscaled harmonic vibrations, in one conformer. The entropy of modes under about 100 cm⁻¹ is damped by Grimme's formula. All the methods share these terms, and the spin–orbit shift.", "charges_and_bond_orders": "Intrinsic charges come from the DFT code's own form of intrinsic atomic orbitals, and bond orders are Wiberg–Mayer indices in similar orbitals.", "rates": "A channel with a saddle has transition-state theory's rate, with no tunnelling. One without is a rough ceiling, as no path was calculated: the equilibrium constant, times the rate at which its products would rejoin at every collision of hard spheres 5 Å across. That ceiling and kT/h cap every channel. A barrier to rejoining, a change of spin or the need to line up can make the real rate lower by powers of ten. Each is then slowed to 100 Pa of N2 by Lindemann and Hinshelwood's formula, with strong collisions and harmonic states. They're forward rates alone, and an error of 10 kJ/mol changes one 8-fold at 300 °C. The shared entropies' error can be tenfold too, and isn't in the spread."}, "check_against_measurements": "On 30 measured transition metals' bond enthalpies (nearly all to F, Cl or methyl, and none of them to Zr or Hf), ωB97M-V is off by a mean of 18 kJ/mol (4.8%), and passes the marks that were set beforehand. Those had too few cases like this molecule's fastest channel to check it. Against 5 measured rates of silanes' and aluminium alkyls' eliminations at high pressure, the rates were off by a mean factor of 18.1 in ωB97M-V, 19.8 in PBE0-D3(BJ) and 86.0 in r²SCAN-D4. As free-energy barriers, in ωB97M-V, 8 differences between them of over 0.2 eV (0.68 on average) were 29% off, and 100% had the right sign. So ωB97M-V missed our pass mark (tenfold, with differences under 50% off and 85% right in sign). No transition metal's rate was checked, nor the slowing at low pressure.", "searched": {"starts_of_the_molecule": 18, "channels_ranked_by_the_learned_potential": 2, "saddles_sought": 0, "saddles_that_it_found": 0}, "doubts": ["WO has a degenerate ground state, whose spin–orbit lowering (about 14 kJ/mol to first order) is treated only roughly, and may be off by half or more. Every method shares that error.", "Some of these results are doubtful; see the notes after them."], "channels": [{"reaction": "WOBr → WO + Br", "how": "a ligand leaves the metal", "products_less_the_molecule": {"enthalpy_at_298_K_kJ_per_mol": {"ωB97M-V": 362.1, "PBE0-D3(BJ)": 399.3, "r²SCAN-D4": 423.7, "ωB97M(2)": 379.4, "CCSD(T)": 364.9}, "agreement": "They agree on its sign, and span 62 kJ/mol, or 17% of ωB97M-V's.", "the_same_in_plane_waves": {"rev-vdW-DF2": 373.5, "r²SCAN+rVV10": 422.7, "optB88-vdW": 371.6, "RPBE": 367.0}, "spin–orbit_shift_within_those_kJ_per_mol (self-consistent two-component PBE0's)": -14.9, "PBE0-D3(BJ)_entropy_at_298_K_and_1_bar_J_per_mol_K": 90}, "ceiling_on_the_forward_rate_at_300_°C": {"log10_per_s_in_100_Pa_of_N2": {"ωB97M-V": -23.1, "PBE0-D3(BJ)": -26.5, "r²SCAN-D4": -28.6, "ωB97M(2)": -24.7, "CCSD(T)": -23.4}, "in_ωB97M-V": {"at_high_pressure": {"log10_per_s": -18.6, "Arrhenius_energy_kJ_per_mol": 361, "log10_of_the_prefactor_per_s": 14.3}, "log10_of_the_share_of_10_Pa_of_this_reactant_that_this_step_alone_would_split_at_equilibrium": -12.1}}}, {"reaction": "WOBr → WBr + O", "how": "a ligand leaves the metal", "products_less_the_molecule": {"enthalpy_at_298_K_kJ_per_mol": {"ωB97M-V": 710.6, "PBE0-D3(BJ)": 700.6, "r²SCAN-D4": 731.0, "ωB97M(2)": 747.3, "CCSD(T)": 731.2}, "agreement": "They agree on its sign, and span 47 kJ/mol, or 7% of ωB97M-V's.", "the_same_in_plane_waves": {"rev-vdW-DF2": 781.9, "r²SCAN+rVV10": 732.1, "optB88-vdW": 771.1, "RPBE": 734.2}, "spin–orbit_shift_within_those_kJ_per_mol (self-consistent two-component PBE0's)": 1.1, "PBE0-D3(BJ)_entropy_at_298_K_and_1_bar_J_per_mol_K": 118}, "ceiling_on_the_forward_rate_at_300_°C": {"log10_per_s_in_100_Pa_of_N2": {"ωB97M-V": -54.2, "PBE0-D3(BJ)": -53.3, "r²SCAN-D4": -56.0, "ωB97M(2)": -57.5, "CCSD(T)": -56.0}, "in_ωB97M-V": {"at_high_pressure": {"log10_per_s": -48.5, "Arrhenius_energy_kJ_per_mol": 711, "log10_of_the_prefactor_per_s": 16.3}, "log10_of_the_share_of_10_Pa_of_this_reactant_that_this_step_alone_would_split_at_equilibrium": -27.2}}}], "these_channels_together": {"conditions": "10 Pa of the vapour in 100 Pa of N2. In ωB97M-V at 300 °C the fastest is WOBr → WO + Br, which has only a ceiling. It's for single molecules, with no oligomer counted.", "fastest_of_them_at_300_°C": "the same in every method", "log10_of_the_ceiling_on_the_forward_rate_per_s": {"100 °C": {"ωB97M-V": -40.5, "PBE0-D3(BJ)": -45.7, "r²SCAN-D4": -49.0, "ωB97M(2)": -42.9, "CCSD(T)": -40.9}, "200 °C": {"ωB97M-V": -30.0, "PBE0-D3(BJ)": -34.0, "r²SCAN-D4": -36.7, "ωB97M(2)": -31.9, "CCSD(T)": -30.3}, "300 °C": {"ωB97M-V": -23.1, "PBE0-D3(BJ)": -26.5, "r²SCAN-D4": -28.6, "ωB97M(2)": -24.7, "CCSD(T)": -23.4}, "400 °C": {"ωB97M-V": -18.4, "PBE0-D3(BJ)": -21.2, "r²SCAN-D4": -23.0, "ωB97M(2)": -19.7, "CCSD(T)": -18.6}}, "spread_across_methods_in_powers_of_ten": {"100 °C": 8.5, "200 °C": 6.7, "300 °C": 5.5, "400 °C": 4.7}, "°C_at_which_the_ceiling_on_the_forward_rate_reaches_0.01_per_s": {"ωB97M-V": "over 800", "PBE0-D3(BJ)": "over 800", "r²SCAN-D4": "over 800", "ωB97M(2)": "over 800", "CCSD(T)": "over 800"}, "°C_at_which_WOBr → WO + Br_alone_would_split_1%_of_10_Pa_of_its_reactant_at_equilibrium": {"ωB97M-V": "over 800", "PBE0-D3(BJ)": "over 800", "r²SCAN-D4": "over 800", "ωB97M(2)": "over 800", "CCSD(T)": "over 800"}}, "species": [{"species": "WOBr", "spin_in_ωB97M-V": "quartet", "spins_relaxed_in_DFT": ["doublet", "quartet"], "other_low_spins'_electronic_energies_over_it_kJ_per_mol": {"broken-symmetry doublet": {"ωB97M-V": 46.5, "PBE0-D3(BJ)": 55.5, "r²SCAN-D4": 36.9, "ωB97M(2)": 53.0}}, "in_PBE0-D3(BJ)": {"ligands": [{"ligand": "Br", "count": 1, "distances_Å": {"W–Br": [2.437]}, "summed_bond_order": 0.84, "intrinsic_charge_e": -0.44}, {"ligand": "O", "count": 1, "distances_Å": {"W–O": [1.68]}, "summed_bond_order": 2.06, "intrinsic_charge_e": -0.52}], "centre's_charge_e": {"intrinsic": 0.96, "Bader": 1.46}, "dipole_moment_D": 1.47, "highest_filled_level_eV": -6.89, "orbital_gap_eV": 3.78, "zero_point_energy_kJ_per_mol": 8.4, "entropy_at_298_K_J_per_mol_K": 320, "atoms_Å": "W 0.000 0.000 0.000; Br 1.768 1.442 0.856; O -1.095 -0.108 -1.270"}}, {"species": "WO", "spin_in_ωB97M-V": "triplet", "spins_relaxed_in_DFT": ["singlet", "triplet", "quintet"], "other_low_spins'_electronic_energies_over_it_kJ_per_mol": {"broken-symmetry singlet": {"ωB97M-V": 38.8, "PBE0-D3(BJ)": 28.7, "r²SCAN-D4": -4.6, "ωB97M(2)": 37.5}}, "in_PBE0-D3(BJ)": {"ligands": [{"ligand": "O", "count": 1, "distances_Å": {"W–O": [1.643]}, "summed_bond_order": 2.37, "intrinsic_charge_e": -0.4}], "centre's_charge_e": {"intrinsic": 0.4, "Bader": 0.81}, "atoms_Å": "W 0.000 0.000 0.000; O 0.322 -0.729 1.436"}}, {"species": "Br", "spin_in_ωB97M-V": "doublet"}, {"species": "WBr", "spin_in_ωB97M-V": "sextet", "spins_relaxed_in_DFT": ["doublet", "quartet", "sextet"], "other_low_spins'_electronic_energies_over_it_kJ_per_mol": {"broken-symmetry quartet": {"ωB97M-V": 61.4, "PBE0-D3(BJ)": 84.0, "r²SCAN-D4": 72.0, "ωB97M(2)": 74.5}}, "in_PBE0-D3(BJ)": {"ligands": [{"ligand": "Br", "count": 1, "distances_Å": {"W–Br": [2.409]}, "summed_bond_order": 1.02, "intrinsic_charge_e": -0.39}], "centre's_charge_e": {"intrinsic": 0.39, "Bader": 0.54}, "atoms_Å": "W 0.000 0.000 0.000; Br -1.190 0.024 -2.094"}}, {"species": "O", "spin_in_ωB97M-V": "triplet", "other_low_spins'_electronic_energies_over_it_kJ_per_mol": {"broken-symmetry singlet": {"ωB97M-V": 85.8, "PBE0-D3(BJ)": 72.3, "r²SCAN-D4": 61.5, "ωB97M(2)": 87.5}}}], "relaxed_again_in_plane_waves": {"method": "From the same search, relaxed in rev-vdW-DF2 with the spin held, and with vibrations by finite differences. Its entropy is harmonic, at 1 bar, with softer modes raised to 50 cm⁻¹.", "species": [{"species": "WOBr", "in_rev-vdW-DF2": {"spin": "quartet", "entropy_at_298_K_J_per_mol_K": 322, "wavenumbers_cm⁻¹_(imaginary_as_negative)": "111 251 995"}, "other_low_spins'_electronic_energies_over_it_kJ_per_mol": {"doublet": {"rev-vdW-DF2": 39.5, "r²SCAN+rVV10": 35.6, "optB88-vdW": 38.4, "RPBE": 45.9}}}]}, "notes_on_the_results": {"doubts": ["The methods disagree on the spin of WO: the broken-symmetry singlet is lower in r²SCAN-D4. Every value is for the triplet."]}, "run_times": ["search over shapes, conformers and spins, with the learned potential OrbMol-v2, 3 runs (2 to 3 atoms): 10 to 18 s each on 4 vCPUs (AMD EPYC, Intel Xeon).", "rev-vdW-DF2 relaxations and vibrations in plane waves, in the DFT code (3 atoms): 2,194 s on 8 vCPUs (Intel Xeon).", "single points in four functionals in plane waves, in the DFT code, 7 runs (1 to 3 atoms): 57 to 257 s each on 8 vCPUs (AMD EPYC, Intel Xeon).", "PBE0-D3(BJ) relaxations and vibrations, in the DFT code, 5 runs (1 to 3 atoms): 6 to 3,476 s each on 4 vCPUs (AMD EPYC, Intel Xeon).", "single points in four functionals, with PBE0's charges and bond orders, in the DFT code, 9 runs (1 to 3 atoms): 4 to 882 s each on 4 vCPUs (AMD EPYC, Intel Xeon).", "survey of the ways to fall apart, with the learned potential OrbMol-v2 (3 atoms): 29 s on 4 vCPUs (AMD EPYC).", "PBE0 single points without and with spin–orbit coupling, in the DFT code, 5 runs (1 to 3 atoms): 3 to 90 s each on 4 vCPUs (AMD EPYC, Intel Xeon).", "CCSD(T) in a triple-zeta basis, and MP2 in a quadruple-zeta one, in the DFT code, 2 runs (2 to 3 atoms): 58 to 71 s each on 8 vCPUs (Intel Xeon).", "CCSD(T) in a triple-zeta basis, and MP2 in a quadruple-zeta one, in the DFT code, 3 runs (1 to 2 atoms): 3 to 50 s each on 4 vCPUs (AMD EPYC)."]}